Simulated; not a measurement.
{"formula": "La4FeSb2Se10", "space_group": "Pbcm", "property": "relaxed structure and ground state", "method": {"name": "r²SCAN+D4", "program": "dft", "in_general": "The crystal is relaxed with density functional theory in a plane-wave PAW code, using r²SCAN+D4, with spin. That is r²SCAN, a meta-GGA functional, with the D4 correction for dispersion forces. DFT starts from a learned potential's guess (PET-MAD or PET-OMat) where that lies near the starting structure, and from the starting structure too where the guess goes far. A few collinear magnetic orders are tried wherever a moment survives, and the relaxation keeps the starting symmetry unless such an order lowers it. All this is at 0 K, for perfectly ordered crystals, without zero-point energy, spin–orbit coupling or a Hubbard U. D4 adds an attraction between pairs of atoms, whose strength goes by their elements, their numbers of neighbours and their estimated charges, and a term for triples. For many elements the pairs' strength can change abruptly with the number of neighbours, which put steps of up to 40 meV per atom in the energies of their measured crystals as we scaled the cells. Such steps turned up with Be, Na, Mg, K, Ca, Cr, Mn, Fe, Co, Ni, Rb, Sr, Tc, Ru, Pd, In, Sn, Cs, Ba, Eu, Re, Os, Tl and Pb, though seldom with some of them. Smaller ones, of up to about 7 meV per atom, also turned up with some of the other elements, most often Mo and W."}, "notes": ["The dispersion term of r²SCAN+D4 can change abruptly with an atom's number of neighbours. As we scaled measured crystals' cells, this put steps of up to 39 meV per atom in the energies of some with Fe. We didn't check this crystal or its elements' references for such a step. One could make its cell and energy wrong."], "values": {"volume_Å3_per_atom": 25.35, "density_g_per_cm3": 6.34, "formation_energy_eV_per_atom": -1.515, "band_gap_eV": 0.37, "least_direct_gap_eV": 0.37, "magnetic_order": "antiferromagnetic", "net_spin_moment_μB_per_formula_unit": 0.0, "largest_atomic_spin_moment_μB": 3.24}, "structure": {"cell": {"a": 15.633, "b": 7.949, "c": 13.874}, "sites": [["La", "4c", 0.1247, 0.25, 0], ["La", "4c", 0.6253, 0.25, 0], ["La", "4d", 0.1893, 0.6244, 0.25], ["La", "4d", 0.4349, 0.3703, 0.25], ["Fe", "4c", 0.3775, 0.25, 0], ["Sb", "4d", 0.0343, 0.9528, 0.25], ["Sb", "4d", 0.2839, 0.0473, 0.25], ["Se", "4d", 0.1258, 0.2396, 0.25], ["Se", "4d", 0.3745, 0.7578, 0.25], ["Se", "8e", 0.0451, 0.5797, 0.1018], ["Se", "8e", 0.2068, 0.5876, 0.6022], ["Se", "8e", 0.2897, 0.0766, 0.6023], ["Se", "8e", 0.4643, 0.0823, 0.1055]], "relaxed_in": "r²SCAN+D4", "starting_structure": "a measured one from the Crystallography Open Database", "before_relaxation": {"space_group": "Pbcm", "cell": {"a": 15.596, "b": 7.869, "c": 13.96}, "sites": [["La", "4c", 0.1208, 0.25, 0], ["La", "4c", 0.6236, 0.25, 0], ["La", "4d", 0.188, 0.6262, 0.25], ["La", "4d", 0.4354, 0.371, 0.25], ["Fe", "4c", 0.3764, 0.25, 0], ["Sb", "4d", 0.034, 0.9507, 0.25], ["Sb", "4d", 0.2842, 0.0493, 0.25], ["Se", "4d", 0.1292, 0.2439, 0.25], ["Se", "4d", 0.3706, 0.7579, 0.25], ["Se", "8e", 0.0444, 0.5813, 0.1029], ["Se", "8e", 0.207, 0.5836, 0.6026], ["Se", "8e", 0.2885, 0.0756, 0.6027], ["Se", "8e", 0.4652, 0.0824, 0.1061]]}}, "measured": ["Measured at an unlisted temperature: a = 15.596 Å, b = 7.869 Å and c = 13.960 Å (Zhao et al., Inorganic Chemistry, 2009; COD 4303799). The relaxed volume is 0.6% larger. In the measured cell, the relaxed fractional coordinates put every atom within 0.07 Å of its measured place."], "notes_on_the_results": {"notes": ["Relaxed La₄FeSb₂Se₁₀: space group Pbcm, 68 atoms in the primitive cell, 25.35 Å³ per atom, 6.34 g/cm³", "Neighbours: La1 and La2 have 10 Se at 3.20 to 3.47 Å. La3 and La4 have 8 Se at 3.04 to 3.22 Å and 1 Sb at 3.49 to 3.56 Å. Fe has 4 Se (2 at 2.40 and 2 at 2.41 Å) [FeSe₄ tetrahedron]. Sb1 has 6 Se (3 at 2.60 to 2.69, 1 at 3.02 and 2 at 3.40 Å) and 1 La at 3.56 Å [2 more Se at 3.61 Å]. Sb2 has 6 Se (4 at 2.61 to 2.91 and 2 at 3.47 Å) and 1 La at 3.49 Å [2 more Se at 3.63 Å]. Se1 has 3 Sb (1 at 2.69, 1 at 2.91 and 1 at 3.02 Å) and 3 La (1 at 3.22 and 2 at 3.47 Å). Se2 has 1 Sb at 2.70 Å and 5 La at 3.08 to 3.47 Å. Se3 has 1 Sb at 2.60 Å and 3 La (1 at 3.07, 1 at 3.23 and 1 at 3.30 Å). Se4 has 2 Sb at 2.61 and 3.40 Å and 3 La (1 at 3.09, 1 at 3.25 and 1 at 3.29 Å). Se5 has 1 Fe at 2.41 Å and 4 La at 3.04 to 3.25 Å. Se6 has 1 Fe at 2.40 Å, 4 La at 3.06 to 3.33 Å and 1 Sb at 3.47 Å. The shortest La–Fe distance is 3.71 Å and Sb–Sb 3.97 Å.", "Formation energy: −1.515 eV per atom, from double hcp La (space group P6_3/mmc), ferromagnetic bcc Fe (space group Im-3m), rhombohedral Sb (space group R-3m) and trigonal Se (space group P3_121).", "Magnetism: antiferromagnetic, with no net moment. Spins are opposed in all of the Fe–Fe pairs at 5.52 Å and in none at 6.94 Å. The spins form (100) layers 3.8 to 11.8 Å apart, two up and two down. The moments within atomic spheres, whose radii are about 0.4 of each atom's shortest bond and so grow with it, are Fe ±3.24, Se5 ±0.04, Se6 ±0.04 μB.", "This is the lowest state found from 16 collinear starts. On the structure relaxed from parallel spins, rougher runs with fewer k-points give the states these energies in meV per Fe, by the share of Fe–Fe pairs that are opposed: this order (all at 5.52 Å, none at 6.94 Å and none at 12.45 Å), −11.6; all at 5.52 Å, none at 6.94 Å and all at 12.45 Å, −11.2; all at 5.52 Å, half at 6.94 Å and none at 12.45 Å, −10.3; all at 5.52 Å, half at 6.94 Å and all at 12.45 Å, −9.7; parallel, 0. With the full k-points, and relaxed only where that promised a gain, this state lies 11.3 meV per Fe below parallel spins. Relaxing this order promised next to no gain, so its structure is the one to which the parallel start relaxed. The list leaves out further states, from −9.1 up.", "Band gap (r²SCAN+D4): 0.37 eV, direct. That is in the zone of the magnetic cell, which is twice as large as the crystal's primitive cell and folds its bands."]}, "run_times": {"this_calculation": ["The learned potential PET-OMat, first guess at the structure, which DFT may not use (68 atoms): 9 s on 4 vCPUs (AMD EPYC).", "r²SCAN+D4 single point, 23 runs: from 80 s (68 atoms, 8 k-points, light settings) to 6.2 min (136 atoms, 6 k-points, spin-polarised, light settings) on 16 vCPUs, summing to 75 min.", "r²SCAN+D4 relaxation (68 atoms, 24 k-points, spin-polarised, 8 steps): 7.8 min on 16 vCPUs (AMD EPYC).", "r²SCAN+D4 single point with band energies, 2 runs (136 atoms, 12 k-points, spin-polarised): 9.2 min (bands at 17 k-points) and 31 min (bands at 44 k-points) on 16 vCPUs (AMD EPYC).", "Together these used 33 vCPU-hours."]}}